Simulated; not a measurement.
{"series": "Loss of Cl from MH2Cl2 as a radical, in the gas", "what_changes": "the central atom, M", "about": "These values are gathered from the members' own records, and the series may have further members that aren't given here. A pair of members is compared in the methods that have both. The methods disagree on it if two put it in opposite orders, each by more than any stated margin, and it's otherwise too close to tell if one is within that margin. Signs are counted likewise. A percentage is null where the mean size is within the margin. Agreement between methods doesn't show that they're right.", "quantities": [{"quantity": "the reaction's enthalpy at 298 K, in kJ/mol", "methods_and_checks": ["Single points, in Gaussian bases, on PBE0-D3(BJ) structures, with shared vibrational and spin–orbit terms. CCSD(T) is in a triple-zeta basis, with MP2's correction to quadruple zeta. A member may never have been made. The check that follows covers only the members that are marked as within it. On 36 measured main-group bond enthalpies (nearly all to H, halogens or alkyls, and none of them to Ga or In), ωB97M-V is off by a mean of 10 kJ/mol (3.1%), and passes the marks that were set beforehand."], "members": [{"member": "CH2Cl2", "note": "It's within the check.", "ωB97M-V": 331.8, "PBE0-D3(BJ)": 325.1, "r²SCAN-D4": 313.9, "ωB97M(2)": 330.6, "CCSD(T)": 323.7}, {"member": "SiH2Cl2", "note": "It's within the check.", "ωB97M-V": 467.4, "PBE0-D3(BJ)": 451.0, "r²SCAN-D4": 450.1, "ωB97M(2)": 463.3, "CCSD(T)": 456.4}, {"member": "GeH2Cl2", "note": "It's within the check.", "ωB97M-V": 396.5, "PBE0-D3(BJ)": 394.1, "r²SCAN-D4": 392.2, "ωB97M(2)": 400.9, "CCSD(T)": 395.6}, {"member": "SnH2Cl2", "note": "It's within the check.", "ωB97M-V": 381.6, "PBE0-D3(BJ)": 377.0, "r²SCAN-D4": 375.9, "ωB97M(2)": 383.0, "CCSD(T)": 377.0}], "agreement": {"margin": 4.0, "all methods": {"on_each_member's_sign": {"agree": 4, "disagree": 0}, "on_each_pair's_order": {"agree": 6, "disagree": 0}}, "PBE0-D3(BJ) against ωB97M-V": {"on_each_member's_sign": {"agree": 4, "disagree": 0}, "on_each_pair's_order": {"agree": 6, "disagree": 0}, "mean_difference": -7.52, "mean_absolute_difference_as_percent_of_the_mean_size": 1.9, "mean_absolute_difference_in_changes_between_members_as_percent_of_their_mean_size": 10.5}, "r²SCAN-D4 against ωB97M-V": {"on_each_member's_sign": {"agree": 4, "disagree": 0}, "on_each_pair's_order": {"agree": 6, "disagree": 0}, "mean_difference": -11.3, "mean_absolute_difference_as_percent_of_the_mean_size": 2.9, "mean_absolute_difference_in_changes_between_members_as_percent_of_their_mean_size": 12.4}, "ωB97M(2) against ωB97M-V": {"on_each_member's_sign": {"agree": 4, "disagree": 0}, "on_each_pair's_order": {"agree": 6, "disagree": 0}, "mean_difference": 0.125, "mean_absolute_difference_as_percent_of_the_mean_size": 0.7, "mean_absolute_difference_in_changes_between_members_as_percent_of_their_mean_size": 6.7}, "CCSD(T) against ωB97M-V": {"on_each_member's_sign": {"agree": 4, "disagree": 0}, "on_each_pair's_order": {"agree": 6, "disagree": 0}, "mean_difference": -6.15, "mean_absolute_difference_as_percent_of_the_mean_size": 1.6, "mean_absolute_difference_in_changes_between_members_as_percent_of_their_mean_size": 8.0}}}, {"quantity": "the length of the bond that breaks, in Å", "methods_and_checks": ["Relaxed in PBE0-D3(BJ), in the DFT code. On 33 measured gas-phase bond lengths, PBE0-D3(BJ) is off by a mean of 0.009 Å (0.5%), and passes the marks that were set beforehand."], "members": [{"member": "CH2Cl2", "PBE0-D3(BJ)": 1.763}, {"member": "SiH2Cl2", "PBE0-D3(BJ)": 2.041}, {"member": "GeH2Cl2", "PBE0-D3(BJ)": 2.137}, {"member": "SnH2Cl2", "PBE0-D3(BJ)": 2.319}]}]}